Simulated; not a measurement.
{"formula": "HfZrO4", "space_group": "P2_1", "property": "Seebeck coefficient against doping and temperature", "of": {"carriers": "holes"}, "method": {"name": "Boltzmann equation at a constant relaxation time, on HSE06's bands with spin–orbit coupling, as our own script fitted them to its levels and r²SCAN's", "program": "The DFT code and BoltzTraP2 26.3.1"}, "notes": ["BoltzTraP2 interpolated the bands from 396 k-points that symmetry leaves distinct, and misses further points near the edges by about 2 meV.", "Each mass is that of one parabolic band with as many holes and the same conductivity or Seebeck coefficient.", "The values without an axis are for grains of all orientations side by side. In so low a symmetry the axes are the conductivity's principal ones, which are found anew at each doping and temperature.", "While one sign of carrier conducts, the coefficient depends on how the relaxation time changes with energy, and not on its length. The second set of values has scattering in proportion to the density of states, which in doped crystals missed measurements by more, nearly always falling short, and sometimes had the wrong sign.", "Doping only moves the Fermi level in the static crystal's bands, which is crude at 10²¹ per cm³. Phonon drag and polarons are left out, and whether the crystal can be so doped or so heated isn't calculated.", "The remaining notes are on the crystal's structure and ground state.", "The gap in r²SCAN is typically 20 to 30% too narrow, by our tests."], "caution": "Some of these results are doubtful; see the notes after them.", "values": {"net_doping_per_cm3": [1e+18, 1e+19, 1e+20, 1e+21], "seebeck_coefficient_microvolt_per_K": {"300 K": [625, 428, 242, 113], "600 K": [759, 561, 366, 192], "900 K": [826, 628, 431, 242]}, "seebeck_coefficient_with_scattering_by_density_of_states_microvolt_per_K": {"300 K": [540, 343, 155, 34], "600 K": [654, 456, 261, 98], "900 K": [728, 530, 334, 154]}, "seebeck_coefficient_by_axis_microvolt_per_K": {"best conducting": {"300 K": [631, 434, 249, 121], "600 K": [767, 569, 374, 197], "900 K": [826, 627, 430, 238]}, "second": {"300 K": [618, 420, 234, 102], "600 K": [737, 540, 344, 167], "900 K": [802, 604, 407, 218]}, "third": {"300 K": [608, 411, 222, 86], "600 K": [764, 566, 374, 221], "900 K": [883, 685, 489, 310]}}, "conductivity_over_relaxation_time_1e18_per_ohm_m_s": {"300 K": [0.013, 0.13, 1.3, 11], "600 K": [0.01, 0.1, 1.0, 9.2], "900 K": [0.0085, 0.085, 0.84, 7.9]}, "conductivity_over_relaxation_time_by_axis_1e18_per_ohm_m_s": {"best conducting": {"300 K": [0.025, 0.25, 2.4, 21], "600 K": [0.02, 0.2, 2.0, 19], "900 K": [0.017, 0.17, 1.7, 16]}, "second": {"300 K": [0.011, 0.11, 1.1, 8.4], "600 K": [0.0079, 0.079, 0.77, 6.6], "900 K": [0.0058, 0.058, 0.57, 5.1]}, "third": {"300 K": [0.0041, 0.041, 0.39, 2.5], "600 K": [0.0028, 0.028, 0.27, 2.3], "900 K": [0.0027, 0.027, 0.27, 2.6]}}, "fermi_level_below_the_valence_band_top_eV": {"300 K": [-0.12, -0.06, 0.01, 0.1], "600 K": [-0.31, -0.19, -0.07, 0.07], "900 K": [-0.54, -0.36, -0.18, 0.01]}, "conductivity_mass_in_electron_masses": {"300 K": [2.1, 2.1, 2.2, 2.6], "600 K": [2.7, 2.7, 2.8, 3.0], "900 K": [3.3, 3.3, 3.3, 3.5]}, "seebeck_mass_in_electron_masses": {"300 K": [2.8, 2.8, 3.0, 4.2], "600 K": [3.9, 3.9, 4.0, 4.5], "900 K": [4.4, 4.4, 4.4, 4.6]}, "highest_power_factor_over_relaxation_time_1e10_W_per_m_K2_s": {"300 K": 14, "600 K": 34, "900 K": 46}, "doping_at_that_power_factor_per_cm3": {"300 K": 1e+21, "600 K": 1e+21, "900 K": 1e+21}, "seebeck_coefficient_at_that_power_factor_microvolt_per_K": {"300 K": 113, "600 K": 192, "900 K": 242}, "gap_of_these_bands_eV": 5.68}, "structure": {"cell": {"a": 5.051, "b": 5.078, "c": 5.267, "beta": 90.03}, "sites": [["Hf", "2a", 0.2324, 0, 0.032], ["Zr", "2a", 0.2341, 0.5011, 0.4687], ["O", "2a", 0.0367, 0.2498, 0.7327], ["O", "2a", 0.0386, 0.7501, 0.7709], ["O", "2a", 0.428, 0.1387, 0.3662], ["O", "2a", 0.4338, 0.6433, 0.133]], "relaxed_in": "r²SCAN", "starting_structure": "an ordered model of a disordered alloy, made by putting other elements into a structure from the Materials Project or the Crystallography Open Database and relaxing it with the learned potential PET-OMat"}, "ground_state": {"method": "r²SCAN", "program": "dft", "energy_above_hull_meV_per_atom": 19, "magnetic_order": "none"}, "notes_on_the_results": {"notes": ["The bands are r²SCAN's, corrected by a fit to HSE06's own levels at 44 k-points. Near the edges the fit misses a point that is left out of it by about 3 meV, on average.", "The bands have a gap of 5.68 eV, against a gap of 4.56 eV in r²SCAN with spin–orbit coupling.", "Within 0.3 eV of their top, the valence bands have maxima at Γ (one valley), at Γ (one valley, 0.07 eV lower), at a point near k = (0.37, 0, 0.01) (2 valleys, with one spin, 0.16 eV lower) and at Γ (one valley, 0.22 eV lower). Here k is in the reciprocal axes of the conventional cell. Valleys with a barrier of under 15 meV between them count as one. Where the coupling parts the spins, a valley that is named for a point may lie beside it.", "The highest power factor is sought among the dopings of 10¹⁷ to 10²¹ per cm³ that give the coefficient the carriers' own sign, and leave the Fermi level within 0.5 eV of the gap. At 300, 600 and 900 K it is still rising at one of those limits."], "on_the_method": {"known_error": "In our only tests with gaps over 1 eV in r²SCAN, on three oxides and TiCoSb, whose gaps reach 2.2 eV, it fell short of all 14 measured coefficients, typically by a third."}}, "run_times": {"this_property": ["r²SCAN+SOC single point with band energies, 8 runs (12 atoms, 90 k-points): from 14 s (bands at 15 k-points) to 38 s (bands at 100 k-points) on 16 vCPUs (AMD EPYC), summing to 3.2 min.", "Gaussian-process model of a hybrid's correction to the bands, 3 runs: 4 s each on 4 vCPUs (AMD EPYC), summing to 12 s.", "HSE06+SOC single point with band energies, 2 runs (12 atoms, 36 k-points, light settings): 1.8 min (bands at 12 k-points) and 3.4 min (bands at 18 k-points) on 16 vCPUs (AMD EPYC).", "BoltzTraP2, band interpolation and Boltzmann transport (12 atoms, 24 bands, 396 irreducible k-points): 14 s on 4 vCPUs (AMD EPYC).", "BoltzTraP2, band interpolation and search for valleys (12 atoms, 24 bands, 396 irreducible k-points): 7 s on 4 vCPUs (AMD EPYC).", "Together these used 2.3 vCPU-hours."]}}